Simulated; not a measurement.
{"formula": "Cu2IrGa", "space_group": "F-43m", "property": "Mössbauer parameters", "of": {"nucleus": "193Ir"}, "method": {"name": "r²SCAN", "program": "dft", "known_error": "In our tests its isomer shifts missed 7 measured ones by 0.12 mm/s on average, of a range of 2.5, but none was in an alloy."}, "notes": ["The parameters are for atoms at rest. They are calculated with harder PAW data than usual. Velocities are for the γ ray of 73 keV.", "The isomer shift is against Ir metal, from the density at the nucleus by a straight line that is fitted to the measured shifts of 7 sites. So few sites make the known error itself unsure, and five of them are complex ions, which we calculated in salts of our own choice.", "The values leave out spin–orbit coupling."], "caution": "The crystal's structure or ground state is in some doubt; see the notes after the results.", "values": {"sites": {"Ir": {"isomer_shift_mm_per_s": -0.14, "quadrupole_splitting_mm_per_s": 0}}}, "structure": {"cell": {"a": 5.905}, "sites": [["Cu", "4a", 0, 0, 0], ["Cu", "4c", 0.25, 0.25, 0.25], ["Ir", "4b", 0.5, 0.5, 0.5], ["Ga", "4d", 0.75, 0.75, 0.75]], "relaxed_in": "r²SCAN", "starting_structure": "a calculated one from the Open Quantum Materials Database"}, "ground_state": {"method": "r²SCAN", "program": "dft", "energy_above_hull_meV_per_atom": 64, "magnetic_order": "none"}, "notes_on_the_results": {"notes": ["By Löwdin's projections, Ir's d orbitals hold 8.31 electrons. These counts move charge from anions to cations, so they compare only between sites with like neighbours, and to about 0.03 electron.", "The remaining notes are on the crystal's structure and ground state.", "Another structure of this formula, one from Alexandria in space group P4/mmm, lies 49 meV per atom below the crystal."]}, "run_times": {"this_property": ["r²SCAN single point with electric field gradients, 2 runs (4 atoms, 800 eV cutoff): 60 s (20×20×20 k-mesh) and 1.8 min (27×27×27 k-mesh) on 4 vCPUs (AMD EPYC).", "r²SCAN single point (4 atoms, 16×16×16 k-mesh): 20 s on 4 vCPUs (AMD EPYC).", "Together these used 13 vCPU-minutes."]}}